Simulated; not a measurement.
{"formula": "Hf3TiSb2P2", "space_group": "P3m1", "property": "orbital make-up of the electronic states", "method": {"name": "r²SCAN, with Löwdin's projections of the states", "program": "our DFT code", "known_error": "In our tests on 61 crystals, our DFT code and VASP agreed within 0.05 eV on a centre and 1 point on a share nine times in ten, but another choice of orbitals often changes a share by 10 to 60% of itself, and typically moves a centre by 0.1 eV, or by 0.3 for an early metal's d and 0.7 for a metal's p."}, "notes": ["Our DFT code projects the states on free atoms' orbitals, made orthogonal by Löwdin's method, and our own script averages over energy, so counts and shares are approximate.", "A shell's centre is the mean energy of the middle 80% of its filled states, over all its element's atoms, and its marks are the means around their 10% and 90% points. Its count includes its share of the bonds, so a formally empty shell has one too.", "Energies are from the Fermi level, and states are counted down to −17 eV. A shell may have gaps between its marks, so its centre is a mean and needn't be a level. Weight in a distant band can pull a mark far out, and the centre too.", "Densities of states are of both spins, and are converged to about 5%, except beside narrow peaks and in dips. Those at the Fermi level are averaged over about 0.1 eV, so beside a steep edge they take in its tail.", "The rest of the states lies in shells that aren't named, such as most elements' outer s, or in no orbital, as between the atoms. Most metals' empty p shells aren't projected on, so their neighbours' counts and shares take in part of that weight.", "These states are calculated without spin–orbit coupling, which would split Hf 5d and Sb 5p."], "structure": {"cell": {"a": 3.767, "c": 12.967}, "sites": [["Hf", "1a", 0, 0, 0], ["Hf", "1a", 0, 0, 0.3005], ["Hf", "1b", "1/3", "2/3", 0.5106], ["Ti", "1b", "1/3", "2/3", 0.8018], ["Sb", "1a", 0, 0, 0.6619], ["Sb", "1b", "1/3", "2/3", 0.1505], ["P", "1c", "2/3", "1/3", 0.4055], ["P", "1c", "2/3", "1/3", 0.8944]], "relaxed_in": "r²SCAN", "starting_structure": "a calculated one from the Open Quantum Materials Database"}, "values": {"filled_shells": {"Hf 5d": {"electrons_per_atom": 3.2, "centre_eV": -3.13, "lower_mark_eV": null, "upper_mark_eV": -0.6}, "Ti 3d": {"electrons_per_atom": 3.0, "centre_eV": -2.2, "lower_mark_eV": -5.9, "upper_mark_eV": -0.4}, "Sb 5s": {"electrons_per_atom": 1.5, "centre_eV": -9.9, "lower_mark_eV": -10.8, "upper_mark_eV": -7.4}, "Sb 5p": {"electrons_per_atom": 3.6, "centre_eV": -3.12, "lower_mark_eV": -5.4, "upper_mark_eV": -1.2}, "P 3p": {"electrons_per_atom": 3.8, "centre_eV": -4.39, "lower_mark_eV": -6.0, "upper_mark_eV": -2.9}}, "states_at_the_fermi_level_per_eV_per_atom": 0.25, "mean_states_per_eV_per_atom_in_ranges_from_the_fermi_level": {"−1.5 to 0 eV": 0.46, "−0.3 to 0 eV": 0.26, "0 to 0.3 eV": 0.24, "0 to 1.5 eV": 0.54}, "shares_at_the_fermi_level_percent": {"Hf 5d": 61, "Ti 3d": 27, "Sb 5p": 4, "P 3p": 2, "Sb 5s": 1, "the rest": 5}, "states_at_the_fermi_level_per_eV_per_atom_of_its_element": {"Hf 5d": 0.42, "Ti 3d": 0.54, "Sb 5s": 0.006, "Sb 5p": 0.043, "P 3p": 0.023}}, "ground_state": {"method": "r²SCAN", "program": "our DFT code", "energy_above_hull_meV_per_atom": 3, "magnetic_order": "none"}, "notes_on_the_results": {"notes": ["Part of Hf 5d lies far down, among the s bands, which pull its lower mark down to −8.5 eV, so that isn't given as a value.", "Within 1.5 eV of the Fermi level the density of states, per eV and atom and averaged over about 0.1 eV, is highest (1.03) at +1.35 eV. Within 1.5 eV of the Fermi level it is lowest (0.21) at −0.10 eV."]}, "run_times": {"this_property": ["Our DFT code, r²SCAN single point with density of states (8 atoms, 363 k-points, 2,000-point k-mesh for the density of states): 26 s on 16 vCPUs (AMD EPYC)."]}}